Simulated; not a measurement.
{"formula": "Rb3Pb2NiF9", "space_group": "P-3m1", "property": "magnetic ground state among collinear orders", "method": {"name": "r²SCAN+U (U = 2.4 eV on Ni)", "program": "dft", "known_error": "On oxides and halides with a U in our tests, it told rightly whether a magnet has a net moment or is an antiferromagnet in 158 of 184, missed measured ordered moments by 0.3 μB on average, and gave an order to 10 of 11 that really have none. Its competing phases and elements may have used any of our builds. Put on one zero, their energies agreed within 0.13 meV per atom in nine of ten, but about one magnetic run in fifty ended in another state."}, "notes": ["The moments are spins alone, and a site's is that within a sphere whose radius is about 0.4 of its atom's shortest bond.", "The values with spin–orbit coupling rest on a further run, with no atom moved and the spins started along c. All the others leave it out.", "In our tests on five chlorides and bromides, the gap in r²SCAN with a U was up to 1.5 eV too narrow. We have tested no fluoride, whose gap may be several eV too narrow.", "With spin–orbit coupling a gap in r²SCAN+U is usually too narrow, so it needn't be nearer the real one than the gap without.", "The nearest spins form triangles, whose three spins can't all be opposed. So a non-collinear order, which this search leaves out, may be lower."], "caution": "Some of these results are doubtful; see the notes after them.", "values": {"magnetic_order": "antiferromagnetic", "kind_of_order_is_decided_in_this_method": true, "net_moment_μB_per_formula_unit": 0.0, "site_moments_μB": {"Ni": [1.74, -1.74]}, "with_spin_orbit": {"sizes_of_spin_moments_μB": {"Ni": 1.74}}, "without_it_on_the_same_k_points": {"sizes_of_spin_moments_μB": {"Ni": 1.74}}, "list_of_orders": [{"order": "the ground state's order (spins opposed in 2/3 of the Ni–Ni pairs at 6.41 Å and none at 7.84 Å)", "energy_meV_per_magnetic_atom": -0.9}, {"order": "spins opposed in 2/3 of the Ni–Ni pairs at 6.41 Å and all at 7.84 Å", "energy_meV_per_magnetic_atom": -0.8}, {"order": "spins opposed in none of the Ni–Ni pairs at 6.41 Å and all at 7.84 Å", "energy_meV_per_magnetic_atom": -0.1}, {"order": "parallel spins", "energy_meV_per_magnetic_atom": 0}]}, "structure": {"cell": {"a": 6.408, "c": 7.836}, "sites": [["Rb", "1a", 0, 0, 0], ["Rb", "2d", "1/3", "2/3", 0.3377], ["Pb", "2d", "1/3", "2/3", 0.8101], ["Ni", "1b", 0, 0, 0.5], ["F", "3e", 0.5, 0, 0], ["F", "6i", 0.1478, 0.8522, 0.6488]], "relaxed_in": "r²SCAN+U (U = 2.4 eV on Ni)", "starting_structure": "a calculated one from the Alexandria database"}, "ground_state": {"method": "r²SCAN+U", "program": "dft", "energy_above_hull_meV_per_atom": 42}, "notes_on_the_results": {"notes": ["By their coarse meshes of k-points, the list's energies can be several meV off.", "The lowest orders that were compared lie within 1 meV per magnetic atom of each other, so in this method the crystal would order only below about 10 K, if at all, unless other pairs of spins couple more strongly.", "Spins are opposed in 2/3 of the Ni–Ni pairs at 6.41 Å and in none at 7.84 Å. The spins form alternating (100) layers, 5.5 Å apart. With its spins parallel, the net moment is 2.00 μB per formula unit, which counts the spin outside the spheres too.", "This is the lowest state found from five collinear starts. The list's distances and energies, per Ni, are from rougher runs with fewer k-points, on the structure relaxed from parallel spins. With the full k-points, and relaxed only where that promised a gain, this state lies 0.8 meV per Ni below parallel spins. Relaxing this order promised next to no gain, so its structure is the one to which the parallel start relaxed. The list leaves out the state without moments, which lies at +2917.", "The ground state's band edges weren't searched for again with spin–orbit coupling, so its gap with that may be too wide."]}}